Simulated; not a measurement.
{"formula": "U(BH4)3", "space_group": "Fm-3c", "property": "magnetic ground state among collinear orders", "method": {"name": "r²SCAN", "program": "dft", "known_error": "On compounds of Ce, Yb and the actinides in our tests, it told rightly whether a magnet has a net moment or is an antiferromagnet in 29 of 41, and gave moments to 30 of 43 that have no magnetic order. Its competing phases and elements may have used any of our builds. Put on one zero, their energies agreed within 0.13 meV per atom in nine of ten, but about one magnetic run in fifty ended in another state."}, "notes": ["The moments are spins alone, and a site's is that within a sphere whose radius is about 0.4 of its atom's shortest bond.", "The values with spin–orbit coupling rest on a further run, with no atom moved and the spins started along c. All the others leave it out. A small change in an actinide's spin doesn't show that the coupling matters little.", "A partly filled 5f shell has several states in r²SCAN, and a calculation can end in one that is up to 0.1 eV per atom above the lowest, with another gap and another ranking of the magnetic orders.", "The moments on uranium are the spins alone, without the orbital moment, which opposes the spin and is usually as large or larger. The real moments on uranium, and their order, may be quite different, or they may vanish.", "r²SCAN puts the filled 5f levels of uranium too high and the empty ones too low, so the real gap may be much wider than r²SCAN's.", "With spin–orbit coupling a gap in r²SCAN is usually too narrow, so it needn't be nearer the real one than the gap without."], "caution": "Some of these results are doubtful; see the notes after them.", "values": {"magnetic_order": "ferromagnetic", "kind_of_order_is_decided_in_this_method": true, "net_moment_μB_per_formula_unit": 3.0, "magnetisation_T": 0.19, "site_moments_μB": {"U": 2.4}, "with_spin_orbit": {"sizes_of_spin_moments_μB": {"U": 2.31}, "net_spin_moment_μB_per_formula_unit": 2.91}, "without_it_on_the_same_k_points": {"sizes_of_spin_moments_μB": {"U": 2.4}, "net_spin_moment_μB_per_formula_unit": 3.0}, "list_of_orders": [{"order": "parallel spins", "energy_meV_per_magnetic_atom": 0}, {"order": "spins opposed in 1/6 of the U–U pairs at 5.68 Å", "energy_meV_per_magnetic_atom": 2.2}, {"order": "spins opposed in 1/3 of the U–U pairs at 5.68 Å", "energy_meV_per_magnetic_atom": 4.7}, {"order": "spins opposed in half of the U–U pairs at 5.68 Å", "energy_meV_per_magnetic_atom": 6.4}, {"order": "spins opposed in all of the U–U pairs at 5.68 Å", "energy_meV_per_magnetic_atom": 13.3}]}, "structure": {"cell": {"a": 11.362}, "sites": [["U", "8b", 0, 0, 0], ["B", "24c", 0.25, 0, 0], ["H", "96i", 0, 0.0898, 0.1897]], "relaxed_in": "r²SCAN", "starting_structure": "a calculated one from the Alexandria database"}, "ground_state": {"method": "r²SCAN", "program": "dft", "energy_above_hull_meV_per_atom": 0}, "notes_on_the_results": {"notes": ["By their coarse meshes of k-points, the list's energies can be several meV off.", "The crystal's relaxation began in space group R-3c with 32 atoms in the primitive cell, and ended within 0.03 Å of the higher symmetry of space group Fm-3c.", "This is the lowest state found from seven collinear starts. The list's distances and energies, per U, are from rougher runs with fewer k-points, on the structure relaxed from parallel spins. With the two compared states relaxed and with the full k-points, the best other state of short period (spins opposed in 1/3 of the pairs at 5.68 Å) lies 4.8 meV per U higher. An order that turns over less often, as with two layers up and two down, or unevenly, as with one spin in four, lies closer to parallel spins, at +2.3 meV per U with the full k-points, but isn't counted as the best other state. The list leaves out further states, from +9.1 up."]}}